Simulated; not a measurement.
{"material": "Mo₃S₄ on AlGaAs₂(001)", "family": "metallic compounds on III–V and II–VI semiconductors", "design": {"semiconductor": "AlGaAs2", "face": "(001)", "contact": "Mo3S4"}, "name": "Mo₃S₄ on AlGaAs₂(001)", "semiconductor": "AlGaAs2", "semiconductor_face": "(001)", "contact": "Mo3S4", "contact_structure": "relaxed from COD 1539033", "contact_space_group": "R-3", "spin": "none, so any magnetic order is left out", "terminating_element": null, "segregated_element": null, "method": "Periodic cells of alternating semiconductor and contact, each with two interfaces and its own orientation of the contact, which takes the strain. The learned potential PET-MAD chose each cell's endings and arrangement. Our DFT code then relaxed all but the semiconductor's middle in r²SCAN (PAW, 480 eV). A barrier joins r²SCAN's Fermi level to the bulk's HSE06 band edges through the electrostatic potential in that middle, with spin–orbit coupling in the valence edge. It and the interface energy are means of the cell's two interfaces. The interface energy is against the bulk semiconductor and the strained contact, whose strain energy is the learned potential's, at the chemical potentials given, which are in the middle of any range that is left free, and against the pure element for any added atoms. That with no reservoir has each cell at the potentials that favour it least, of those that the two crystals allow with the difference between the two mixed elements held as given. A relaxation has settled once its forces are under 0.12 eV/Å and the next step promises under 0.03 eV, or once they are under 0.35 eV/Å and two steps have gained under 0.03 eV.", "check_against_measurements": {"summary": "This method failed its comparison with measurements on such contacts. Against 47 published barriers of cleanly laid contacts on III–V crystals, nearly all pure metals and two on an antimony-covered face, it was 0.30 eV off (root mean square), and 0.19 eV too low on average. The difference between two contacts on one crystal was 0.22 eV off, which is worse than the 0.17 eV of predicting none, though the difference between two semiconductors under one metal did beat that. These compounds, the ordered alloys and interface energies are unchecked. So these values are this method's, and aren't known to be a real contact's.", "properties": {}}, "notes": ["arsenic's chemical potential is against its layers as r²SCAN relaxed them, which lie much further apart than in grey arsenic", "every interface is clean and at 0 K; the search lets the outer 3 to 4 Å of each crystal mix, which for a reactive metal can take up most or all of the contact, as that may be only 11 Å thick", "the search is short and can miss the lowest arrangement, and the barriers have no image lowering or band bending", "the k-mesh is shifted to leave out the zone's centre, so states at a band's very edge aren't sampled; a negative barrier means that the Fermi level lies in the band, and its size is rough", "VASP supplied the band edges' small steps from the k-mesh to the true extrema, and the spin–orbit shift", "the two mixed elements' chemical potentials differ as the energies of formation of AlAs and GaAs do, or as nearly as the contact allows", "AlGaAs₂ is an ordered crystal, which stands for the alloy with equal parts", "a parent compound's calculated gap is 0.2 to 0.4 eV too narrow, so this crystal's is probably narrower than the real alloy's"], "caution": "Some of these results are doubtful; see the notes after them.", "electron_barrier_eV": 1.0, "hole_barrier_eV": 0.74, "hse06_band_gap_eV": 1.74, "interface_energy_J_per_m2": 0.63, "interface_energy_with_no_reservoir_J_per_m2": 1.11, "values_are": "means over the cells", "cells_without_a_result": 0, "barrier_standard_error_eV": 0.27, "barrier_standard_error_is": "from the difference between a cell's two interfaces", "chemical_potentials_against_the_elements_eV": {"Al": -0.79, "Ga": -0.45, "As": -0.45, "Mo": -0.92, "S": -0.69}, "cells": [{"contact_face": "(10-11)", "contact_strains_percent": [-0.8, -2.9], "area_angstrom2": 80.6, "formula": "Al26As40Ga20Mo26S41", "electron_barrier_eV": 0.99, "hole_barrier_eV": 0.75, "interface_energy_J_per_m2": 0.57, "rough_electron_barriers_at_the_semiconductors_upper_and_lower_faces_from_the_field_in_its_middle_eV": [1.47, 0.5], "k_mesh": [4, 4, 1], "largest_force_eV_per_angstrom": 0.081, "relaxation_settled": true, "thickest_mixed_layer_angstrom": 1.8, "contact_atoms": 67, "contact_atoms_over_3.6_angstrom_from_the_semiconductors": 47, "structure_from_the_learned_potential": {"lattice_angstrom": [[-8.029, -4.015, 0.0], [4.015, -8.029, 0.0], [2.21, 5.542, 40.118]], "species": ["S", "Mo", "Mo", "S", "S", "S", "Al", "Mo", "S", "S", "Mo", "S", "S", "S", "S", "Al", "Al", "Al", "Al", "Al", "As", "As", "As", "As", "As", "Ga", "Ga", "Ga", "Ga", "Ga", "As", "As", "As", "As", "As", "Al", "Al", "Al", "Al", "Al", "As", "As", "As", "As", "As", "Ga", "Ga", "Ga", "Ga", "Ga", "As", "As", "As", "As", "As", "Al", "Al", "Al", "Al", "Al", "As", "As", "As", "As", "As", "Ga", "Ga", "Ga", "Ga", "Ga", "As", "As", "As", "As", "As", "Al", "Al", "Al", "Al", "Al", "As", "As", "As", "As", "As", "Ga", "Ga", "Ga", "Ga", "Ga", "As", "As", "As", "As", "As", "Al", "Al", "Al", "Al", "Al", "S", "S", "S", "S", "S", "S", "Mo", "S", "Mo", "S", "S", "S", "S", "Mo", "Mo", "Mo", "Mo", "Mo", "Mo", "Mo", "Mo", "S", "S", "S", "S", "S", "S", "Mo", "Mo", "S", "S", "S", "S", "Mo", "Mo", "S", "S", "S", "S", "S", "S", "Mo", "Mo", "Mo", "Mo", "Mo", "Mo", "Mo", "Mo", "S", "S", "S", "S"], "cartesian_positions_angstrom": [[-1.814, -7.613, -14.462], [0.134, -5.91, -14.326], [-5.788, -3.946, -14.123], [0.459, -1.568, -14.03], [1.907, -7.633, -13.801], [-4.021, -5.592, -13.577], [0.054, -3.56, -12.826], [-0.181, -8.0, -12.806], [-0.889, -5.77, -12.048], [-2.021, -3.006, -11.746], [-3.201, -5.016, -11.468], [-5.681, -4.107, -11.241], [1.849, -3.868, -11.214], [-2.019, -8.563, -11.173], [1.679, -7.829, -10.922], [-1.844, -6.612, -9.988], [-6.057, -5.995, -9.944], [-2.03, -1.736, -9.844], [1.877, -5.85, -9.872], [-1.93, -10.317, -9.834], [-3.955, -5.968, -8.71], [-4.04, -10.062, -8.584], [-0.006, -1.942, -8.508], [-3.982, -2.067, -8.429], [-0.052, -6.025, -8.424], [-3.981, -8.045, -7.184], [-0.047, -3.975, -7.082], [3.995, -7.993, -7.066], [-3.976, -4.066, -7.076], [0.01, -8.051, -7.04], [2.026, -4.001, -5.733], [-6.012, -4.023, -5.684], [-2.028, -8.024, -5.682], [-2.01, -4.018, -5.639], [2.013, -8.033, -5.641], [2.007, -6.022, -4.256], [-6.022, -6.022, -4.256], [-2.007, -10.037, -4.256], [-2.007, -6.022, -4.256], [-2.007, -2.007, -4.256], [-4.015, -10.037, -2.844], [-4.015, -6.022, -2.844], [-4.015, -2.007, -2.844], [0.0, -6.022, -2.844], [0.0, -2.007, -2.844], [-4.015, -8.029, -1.422], [-4.015, -4.015, -1.422], [0.0, -8.029, -1.422], [0.0, -4.015, -1.422], [0.0, 0.0, -1.422], [2.007, -4.015, 0.0], [-6.022, -4.015, 0.0], [-2.007, -8.029, 0.0], [-2.007, -4.015, 0.0], [2.007, -8.029, 0.0], [2.007, -6.022, 1.411], [-6.022, -6.022, 1.411], [-2.007, -10.037, 1.411], [-2.007, -6.022, 1.411], [-2.007, -2.007, 1.411], [-4.015, -10.037, 2.822], [-4.015, -6.022, 2.822], [-4.015, -2.007, 2.822], [0.0, -6.022, 2.822], [0.0, -2.007, 2.822], [-4.015, -8.029, 4.245], [-4.015, -4.015, 4.245], [0.0, -8.029, 4.245], [0.0, -4.015, 4.245], [0.0, 0.0, 4.245], [1.999, -4.023, 5.655], [-6.019, -4.018, 5.677], [-2.004, -8.037, 5.65], [-2.011, -4.002, 5.672], [2.014, -8.046, 5.674], [-2.03, -6.03, 7.055], [2.016, -6.027, 7.074], [-6.07, -6.042, 7.081], [-1.96, -10.026, 7.091], [-2.004, -2.01, 7.13], [-4.048, -6.052, 8.438], [-3.983, -10.015, 8.442], [-0.023, -6.06, 8.443], [0.017, -9.986, 8.559], [-0.005, -2.063, 8.554], [-4.052, -4.06, 9.864], [-4.012, -12.01, 9.878], [-4.001, -8.024, 9.921], [-0.023, -4.15, 9.972], [0.028, -7.938, 10.041], [-6.03, -3.98, 11.289], [-2.109, -4.096, 11.326], [2.029, -4.203, 11.325], [-2.024, -8.005, 11.417], [2.115, -7.849, 11.384], [-6.275, -6.104, 12.456], [-2.068, -1.954, 12.492], [-2.172, -10.071, 12.841], [-2.314, -6.014, 12.884], [-5.01, -9.99, 12.925], [-0.175, -2.393, 13.538], [-4.387, -6.49, 13.699], [0.044, -9.568, 13.678], [-1.109, -6.036, 14.909], [-6.766, -3.85, 15.013], [2.228, -6.177, 15.208], [0.431, -7.829, 15.585], [-3.479, -3.88, 15.821], [-5.211, -5.543, 15.806], [0.918, -3.007, 16.026], [-1.487, -9.047, 16.202], [-3.944, -7.22, 16.928], [-1.972, -1.234, 16.646], [-5.506, -3.253, 16.992], [0.467, -5.286, 16.713], [0.455, -0.952, 17.13], [-1.582, -6.956, 17.235], [-3.745, -4.979, 17.918], [2.15, -7.056, 17.662], [-5.911, -6.74, 18.18], [0.106, -8.76, 18.115], [-3.522, -10.814, 18.249], [-1.34, -4.724, 18.218], [-4.202, -2.941, 19.116], [1.775, -4.988, 18.829], [0.115, -2.003, 19.315], [-1.821, -8.03, 19.42], [-6.118, -4.422, 19.359], [-0.037, -6.427, 19.343], [-4.382, -6.104, 19.95], [1.693, -8.079, 19.845], [-6.602, -3.635, 21.634], [-0.583, -5.7, 21.71], [-4.881, -5.389, 22.168], [1.153, -7.35, 22.206], [-3.084, -3.778, 22.168], [2.905, -5.739, 22.309], [1.277, -2.903, 22.49], [-0.661, -8.891, 22.534], [-3.519, -7.106, 23.206], [-1.476, -0.979, 23.231], [-5.048, -3.066, 23.4], [0.906, -5.106, 23.58], [0.922, -0.799, 23.642], [-1.102, -6.89, 23.779], [-3.441, -4.881, 24.291], [2.611, -6.854, 24.451], [-5.502, -6.735, 24.63], [0.614, -8.655, 24.647], [-2.979, -10.579, 24.85], [-1.048, -4.761, 24.999], [-3.766, -2.858, 25.591], [2.18, -4.788, 25.857]]}, "structure_relaxed_in_r2scan": {"lattice_angstrom": [[-8.029, -4.015, 0.0], [4.015, -8.029, 0.0], [2.177, 5.656, 40.145]], "species": ["S", "Mo", "Mo", "S", "S", "S", "Al", "Mo", "S", "S", "Mo", "S", "S", "S", "S", "Al", "Al", "Al", "Al", "Al", "As", "As", "As", "As", "As", "Ga", "Ga", "Ga", "Ga", "Ga", "As", "As", "As", "As", "As", "Al", "Al", "Al", "Al", "Al", "As", "As", "As", "As", "As", "Ga", "Ga", "Ga", "Ga", "Ga", "As", "As", "As", "As", "As", "Al", "Al", "Al", "Al", "Al", "As", "As", "As", "As", "As", "Ga", "Ga", "Ga", "Ga", "Ga", "As", "As", "As", "As", "As", "Al", "Al", "Al", "Al", "Al", "As", "As", "As", "As", "As", "Ga", "Ga", "Ga", "Ga", "Ga", "As", "As", "As", "As", "As", "Al", "Al", "Al", "Al", "Al", "S", "S", "S", "S", "S", "S", "Mo", "S", "Mo", "S", "S", "S", "S", "Mo", "Mo", "Mo", "Mo", "Mo", "Mo", "Mo", "Mo", "S", "S", "S", "S", "S", "S", "Mo", "Mo", "S", "S", "S", "S", "Mo", "Mo", "S", "S", "S", "S", "S", "S", "Mo", "Mo", "Mo", "Mo", "Mo", "Mo", "Mo", "Mo", "S", "S", "S", "S"], "cartesian_positions_angstrom": [[-1.764, -7.71, -14.446], [0.126, -6.008, -14.295], [-5.81, -4.021, -14.139], [0.444, -1.648, -14.035], [1.928, -7.777, -13.842], [-4.076, -5.604, -13.49], [0.06, -3.632, -12.766], [-0.119, -8.079, -12.771], [-0.892, -5.81, -12.022], [-2.023, -3.053, -11.699], [-3.216, -5.059, -11.393], [-5.689, -4.124, -11.184], [1.884, -3.876, -11.194], [-2.018, -8.584, -11.181], [1.708, -7.814, -10.917], [-1.757, -6.655, -10.002], [-6.077, -5.996, -9.922], [-2.061, -1.73, -9.853], [1.873, -5.843, -9.86], [-1.943, -10.335, -9.827], [-3.943, -5.982, -8.732], [-4.047, -10.061, -8.573], [-0.039, -1.958, -8.508], [-3.999, -2.045, -8.422], [-0.044, -6.016, -8.394], [-3.967, -8.035, -7.191], [-0.058, -3.966, -7.061], [3.988, -8.0, -7.073], [-3.986, -4.066, -7.099], [0.017, -8.046, -7.02], [2.03, -3.997, -5.735], [-6.017, -4.023, -5.694], [-2.026, -8.022, -5.677], [-2.029, -4.018, -5.642], [2.018, -8.034, -5.637], [2.007, -6.022, -4.256], [-6.022, -6.022, -4.256], [-2.007, -10.037, -4.256], [-2.007, -6.022, -4.256], [-2.007, -2.007, -4.256], [-4.015, -10.037, -2.844], [-4.015, -6.022, -2.844], [-4.015, -2.007, -2.844], [0.0, -6.022, -2.844], [0.0, -2.007, -2.844], [-4.015, -8.029, -1.422], [-4.015, -4.015, -1.422], [0.0, -8.029, -1.422], [0.0, -4.015, -1.422], [0.0, 0.0, -1.422], [2.007, -4.015, 0.0], [-6.022, -4.015, 0.0], [-2.007, -8.029, 0.0], [-2.007, -4.015, 0.0], [2.007, -8.029, 0.0], [2.007, -6.022, 1.411], [-6.022, -6.022, 1.411], [-2.007, -10.037, 1.411], [-2.007, -6.022, 1.411], [-2.007, -2.007, 1.411], [-4.015, -10.037, 2.822], [-4.015, -6.022, 2.822], [-4.015, -2.007, 2.822], [0.0, -6.022, 2.822], [0.0, -2.007, 2.822], [-4.015, -8.029, 4.245], [-4.015, -4.015, 4.245], [0.0, -8.029, 4.245], [0.0, -4.015, 4.245], [0.0, 0.0, 4.245], [2.0, -4.02, 5.647], [-6.017, -4.014, 5.665], [-2.002, -8.034, 5.64], [-2.009, -4.002, 5.664], [2.014, -8.041, 5.665], [-2.022, -6.031, 7.049], [2.02, -6.023, 7.07], [-6.054, -6.037, 7.072], [-1.953, -10.023, 7.079], [-1.992, -2.007, 7.12], [-4.035, -6.043, 8.433], [-3.973, -10.005, 8.429], [-0.018, -6.059, 8.444], [0.03, -9.982, 8.548], [0.012, -2.048, 8.545], [-4.04, -4.047, 9.844], [-3.988, -11.993, 9.855], [-3.993, -8.02, 9.898], [-0.023, -4.135, 9.938], [0.036, -7.945, 10.026], [-6.013, -3.968, 11.276], [-2.093, -4.074, 11.298], [2.036, -4.182, 11.289], [-2.025, -7.987, 11.403], [2.137, -7.848, 11.364], [-6.254, -6.086, 12.439], [-2.037, -1.945, 12.497], [-2.108, -10.068, 12.824], [-2.304, -5.984, 12.844], [-5.09, -9.971, 12.896], [-0.142, -2.469, 13.515], [-4.368, -6.409, 13.669], [0.08, -9.511, 13.647], [-1.088, -6.014, 14.889], [-6.837, -3.869, 15.035], [2.219, -6.132, 15.204], [0.451, -7.784, 15.593], [-3.449, -3.899, 15.859], [-5.211, -5.5, 15.786], [0.935, -2.947, 15.977], [-1.443, -9.05, 16.18], [-3.934, -7.199, 16.91], [-1.994, -1.203, 16.668], [-5.505, -3.263, 17.012], [0.455, -5.217, 16.706], [0.37, -0.946, 17.149], [-1.562, -6.933, 17.212], [-3.752, -4.984, 17.952], [2.148, -7.024, 17.671], [-5.941, -6.726, 18.185], [0.097, -8.721, 18.114], [-3.524, -10.834, 18.27], [-1.341, -4.708, 18.254], [-4.188, -2.932, 19.148], [1.717, -4.942, 18.863], [0.075, -1.947, 19.318], [-1.826, -7.973, 19.397], [-6.105, -4.416, 19.364], [-0.041, -6.415, 19.408], [-4.404, -6.122, 19.968], [1.677, -8.037, 19.86], [-6.612, -3.635, 21.642], [-0.62, -5.735, 21.752], [-4.958, -5.413, 22.225], [1.109, -7.386, 22.256], [-3.156, -3.806, 22.181], [2.863, -5.802, 22.342], [1.191, -2.915, 22.515], [-0.701, -8.911, 22.577], [-3.56, -7.133, 23.205], [-1.523, -1.021, 23.262], [-5.088, -3.088, 23.438], [0.875, -5.137, 23.614], [0.898, -0.804, 23.654], [-1.166, -6.886, 23.803], [-3.447, -4.91, 24.294], [2.584, -6.894, 24.48], [-5.534, -6.715, 24.623], [0.559, -8.635, 24.674], [-3.016, -10.599, 24.866], [-1.079, -4.727, 24.999], [-3.809, -2.864, 25.574], [2.18, -4.813, 25.838]]}}, {"contact_face": "(10-11)", "contact_strains_percent": [-0.8, -2.9], "area_angstrom2": 80.6, "formula": "Al25As45Ga24Mo23S32", "electron_barrier_eV": 1.01, "hole_barrier_eV": 0.73, "interface_energy_J_per_m2": 0.68, "rough_electron_barriers_at_the_semiconductors_upper_and_lower_faces_from_the_field_in_its_middle_eV": [0.76, 1.26], "k_mesh": [4, 4, 1], "largest_force_eV_per_angstrom": 0.062, "relaxation_settled": true, "thickest_mixed_layer_angstrom": 0.0, "contact_atoms": 55, "contact_atoms_over_3.6_angstrom_from_the_semiconductors": 36, "structure_from_the_learned_potential": {"lattice_angstrom": [[4.015, 8.029, 0.0], [-8.029, 4.015, 0.0], [-4.495, 0.478, 39.521]], "species": ["S", "S", "Mo", "Mo", "Mo", "Mo", "Mo", "Mo", "Mo", "Mo", "S", "S", "S", "Mo", "S", "S", "Mo", "S", "S", "S", "Ga", "Ga", "Ga", "Ga", "As", "As", "As", "As", "As", "Al", "Al", "Al", "Al", "Al", "As", "As", "As", "As", "As", "Ga", "Ga", "Ga", "Ga", "Ga", "As", "As", "As", "As", "As", "Al", "Al", "Al", "Al", "Al", "As", "As", "As", "As", "As", "Ga", "Ga", "Ga", "Ga", "Ga", "As", "As", "As", "As", "As", "Al", "Al", "Al", "Al", "Al", "As", "As", "As", "As", "As", "Ga", "Ga", "Ga", "Ga", "Ga", "As", "As", "As", "As", "As", "Al", "Al", "Al", "Al", "Al", "As", "As", "As", "As", "As", "Ga", "Ga", "Ga", "Ga", "Ga", "As", "As", "As", "As", "As", "Al", "Al", "Al", "Al", "Al", "S", "S", "S", "S", "Mo", "S", "S", "S", "S", "Mo", "Mo", "Mo", "Mo", "Mo", "Mo", "Mo", "Mo", "S", "S", "S", "S", "S", "S", "Mo", "Mo", "S", "S", "S", "S", "Mo", "Mo", "S", "S", "S", "S"], "cartesian_positions_angstrom": [[-3.871, 11.02, -17.304], [-1.822, 4.987, -17.295], [-6.237, 6.776, -17.06], [-0.227, 8.752, -17.108], [-3.627, 3.407, -16.823], [2.39, 5.398, -16.809], [-2.67, 9.197, -16.195], [-0.598, 3.16, -16.132], [-6.111, 3.811, -15.892], [0.008, 5.817, -15.924], [-2.42, 1.557, -15.718], [-4.442, 7.566, -15.633], [-1.111, 7.778, -14.977], [-0.552, 10.109, -14.745], [0.739, 1.678, -14.655], [-4.114, 4.529, -14.671], [1.47, 4.046, -14.645], [1.98, 6.407, -14.656], [-0.974, 4.551, -14.143], [-2.922, 10.372, -14.061], [-7.845, 4.103, -12.831], [-4.028, 3.461, -12.529], [-0.15, 8.692, -12.484], [-0.113, 4.093, -12.093], [-5.818, 8.042, -11.672], [2.061, 8.078, -11.502], [-2.208, 8.019, -11.419], [-6.004, 4.054, -11.22], [-2.192, 3.975, -10.996], [2.04, 6.004, -10.113], [-5.973, 6.153, -9.995], [-2.066, 9.944, -9.926], [-2.018, 6.188, -9.854], [-1.982, 1.877, -9.796], [0.062, 6.016, -8.573], [-4.071, 10.034, -8.536], [0.071, 2.018, -8.508], [-0.037, 9.992, -8.491], [-4.036, 6.077, -8.482], [0.009, 4.034, -7.107], [-4.017, 4.012, -7.112], [-3.997, 12.037, -7.105], [0.007, 7.996, -7.087], [-4.04, 8.062, -7.068], [-6.014, 4.008, -5.667], [1.993, 4.02, -5.647], [2.021, 8.03, -5.668], [-2.005, 4.021, -5.68], [-2.01, 8.025, -5.665], [-2.007, 10.037, -4.256], [-6.022, 6.022, -4.256], [2.007, 6.022, -4.256], [-2.007, 2.007, -4.256], [-2.007, 6.022, -4.256], [0.0, 10.037, -2.844], [-4.015, 6.022, -2.844], [-4.015, 10.037, -2.844], [0.0, 2.007, -2.844], [0.0, 6.022, -2.844], [-4.015, 4.015, -1.422], [-4.015, 8.029, -1.422], [0.0, 0.0, -1.422], [0.0, 4.015, -1.422], [0.0, 8.029, -1.422], [-6.022, 4.015, 0.0], [2.007, 4.015, 0.0], [2.007, 8.029, 0.0], [-2.007, 4.015, 0.0], [-2.007, 8.029, 0.0], [-2.007, 10.037, 1.411], [-6.022, 6.022, 1.411], [2.007, 6.022, 1.411], [-2.007, 2.007, 1.411], [-2.007, 6.022, 1.411], [0.0, 10.037, 2.822], [-4.015, 6.022, 2.822], [-4.015, 10.037, 2.822], [0.0, 2.007, 2.822], [0.0, 6.022, 2.822], [-4.015, 4.015, 4.245], [-4.015, 8.029, 4.245], [0.0, 0.0, 4.245], [0.0, 4.015, 4.245], [0.0, 8.029, 4.245], [-6.017, 4.017, 5.674], [2.005, 4.014, 5.684], [2.011, 8.017, 5.672], [-2.006, 4.013, 5.674], [-2.012, 8.024, 5.67], [-2.046, 10.035, 7.067], [-2.005, 1.999, 7.066], [-1.987, 6.02, 7.08], [-6.003, 6.018, 7.09], [1.996, 6.021, 7.097], [-0.026, 9.954, 8.436], [-3.977, 6.05, 8.494], [0.002, 1.994, 8.495], [-4.038, 10.085, 8.527], [0.002, 5.998, 8.544], [-4.019, 3.95, 9.773], [-3.976, 8.081, 9.926], [0.063, 3.968, 9.943], [-0.023, 8.01, 9.953], [-0.09, 0.048, 9.983], [-2.033, 3.878, 11.208], [-6.01, 4.102, 11.226], [-5.932, 8.038, 11.405], [-1.984, 8.095, 11.452], [1.883, 8.045, 11.498], [-2.546, 5.906, 12.42], [-5.326, 5.985, 12.646], [-1.912, 10.247, 12.73], [2.244, 6.015, 12.864], [-2.334, 2.057, 12.896], [-3.787, 10.777, 13.889], [-4.196, 2.918, 14.165], [-1.367, 5.068, 14.188], [1.6, 4.897, 14.693], [-3.771, 5.357, 14.71], [-1.242, 1.637, 14.875], [-3.234, 7.665, 15.032], [-6.012, 5.734, 15.521], [0.065, 7.786, 15.645], [-4.449, 9.579, 15.94], [-2.27, 3.596, 15.967], [-7.816, 4.1, 16.065], [-1.75, 6.25, 16.266], [1.207, 6.04, 16.82], [-4.784, 3.965, 16.772], [-4.219, 6.614, 17.072], [1.846, 8.649, 16.983], [-2.54, 10.363, 17.219], [-0.531, 4.429, 17.395], [-5.287, 8.593, 18.036], [-3.23, 2.551, 17.961], [-0.123, 1.208, 18.18], [-2.285, 7.238, 18.417], [3.367, 6.903, 18.278], [-2.699, 4.872, 18.36], [1.001, 7.316, 18.858], [-5.108, 5.167, 18.808], [-3.853, 10.665, 20.639], [-1.857, 4.601, 20.667], [1.787, 6.983, 21.174], [-4.246, 4.916, 21.148], [1.306, 4.622, 21.174], [-4.707, 2.574, 21.235], [-1.664, 1.272, 21.55], [-3.666, 7.25, 21.46]]}, "structure_relaxed_in_r2scan": {"lattice_angstrom": [[4.015, 8.029, 0.0], [-8.029, 4.015, 0.0], [-4.343, 0.527, 39.511]], "species": ["S", "S", "Mo", "Mo", "Mo", "Mo", "Mo", "Mo", "Mo", "Mo", "S", "S", "S", "Mo", "S", "S", "Mo", "S", "S", "S", "Ga", "Ga", "Ga", "Ga", "As", "As", "As", "As", "As", "Al", "Al", "Al", "Al", "Al", "As", "As", "As", "As", "As", "Ga", "Ga", "Ga", "Ga", "Ga", "As", "As", "As", "As", "As", "Al", "Al", "Al", "Al", "Al", "As", "As", "As", "As", "As", "Ga", "Ga", "Ga", "Ga", "Ga", "As", "As", "As", "As", "As", "Al", "Al", "Al", "Al", "Al", "As", "As", "As", "As", "As", "Ga", "Ga", "Ga", "Ga", "Ga", "As", "As", "As", "As", "As", "Al", "Al", "Al", "Al", "Al", "As", "As", "As", "As", "As", "Ga", "Ga", "Ga", "Ga", "Ga", "As", "As", "As", "As", "As", "Al", "Al", "Al", "Al", "Al", "S", "S", "S", "S", "Mo", "S", "S", "S", "S", "Mo", "Mo", "Mo", "Mo", "Mo", "Mo", "Mo", "Mo", "S", "S", "S", "S", "S", "S", "Mo", "Mo", "S", "S", "S", "S", "Mo", "Mo", "S", "S", "S", "S"], "cartesian_positions_angstrom": [[-3.941, 11.056, -17.284], [-1.915, 4.964, -17.314], [-6.332, 6.775, -17.075], [-0.305, 8.76, -17.103], [-3.686, 3.36, -16.795], [2.341, 5.408, -16.814], [-2.769, 9.211, -16.18], [-0.715, 3.139, -16.131], [-6.168, 3.791, -15.865], [-0.074, 5.769, -15.943], [-2.496, 1.519, -15.69], [-4.53, 7.594, -15.66], [-1.206, 7.762, -15.043], [-0.603, 10.069, -14.689], [0.676, 1.687, -14.685], [-4.174, 4.486, -14.664], [1.397, 4.028, -14.647], [1.897, 6.366, -14.642], [-1.031, 4.524, -14.125], [-2.952, 10.35, -14.023], [-7.849, 4.135, -12.819], [-4.028, 3.466, -12.51], [-0.12, 8.701, -12.453], [-0.089, 4.07, -12.079], [-5.795, 8.026, -11.641], [2.073, 8.07, -11.465], [-2.202, 8.01, -11.446], [-6.001, 4.071, -11.209], [-2.183, 3.982, -10.99], [2.045, 5.979, -10.083], [-5.964, 6.163, -9.963], [-2.054, 9.93, -9.947], [-1.997, 6.204, -9.853], [-1.973, 1.886, -9.782], [0.07, 6.021, -8.552], [-4.049, 10.026, -8.531], [0.078, 2.013, -8.487], [-0.039, 9.995, -8.491], [-4.015, 6.071, -8.47], [0.014, 4.032, -7.097], [-4.01, 4.01, -7.109], [-3.989, 12.028, -7.099], [0.011, 8.004, -7.08], [-4.03, 8.056, -7.061], [-6.008, 4.007, -5.666], [1.999, 4.021, -5.647], [2.026, 8.031, -5.668], [-2.002, 4.021, -5.679], [-2.005, 8.025, -5.661], [-2.007, 10.037, -4.256], [-6.022, 6.022, -4.256], [2.007, 6.022, -4.256], [-2.007, 2.007, -4.256], [-2.007, 6.022, -4.256], [0.0, 10.037, -2.844], [-4.015, 6.022, -2.844], [-4.015, 10.037, -2.844], [0.0, 2.007, -2.844], [0.0, 6.022, -2.844], [-4.015, 4.015, -1.422], [-4.015, 8.029, -1.422], [0.0, 0.0, -1.422], [0.0, 4.015, -1.422], [0.0, 8.029, -1.422], [-6.022, 4.015, 0.0], [2.007, 4.015, 0.0], [2.007, 8.029, 0.0], [-2.007, 4.015, 0.0], [-2.007, 8.029, 0.0], [-2.007, 10.037, 1.411], [-6.022, 6.022, 1.411], [2.007, 6.022, 1.411], [-2.007, 2.007, 1.411], [-2.007, 6.022, 1.411], [0.0, 10.037, 2.822], [-4.015, 6.022, 2.822], [-4.015, 10.037, 2.822], [0.0, 2.007, 2.822], [0.0, 6.022, 2.822], [-4.015, 4.015, 4.245], [-4.015, 8.029, 4.245], [0.0, 0.0, 4.245], [0.0, 4.015, 4.245], [0.0, 8.029, 4.245], [-6.019, 4.019, 5.669], [2.002, 4.015, 5.679], [2.008, 8.022, 5.668], [-2.008, 4.018, 5.668], [-2.015, 8.026, 5.664], [-2.049, 10.035, 7.063], [-2.011, 2.005, 7.064], [-1.997, 6.024, 7.08], [-6.008, 6.018, 7.09], [1.988, 6.023, 7.094], [-0.033, 9.966, 8.433], [-3.985, 6.053, 8.5], [-0.005, 2.0, 8.491], [-4.045, 10.091, 8.518], [-0.007, 6.009, 8.536], [-4.029, 3.953, 9.781], [-3.993, 8.09, 9.921], [0.046, 3.978, 9.931], [-0.024, 8.02, 9.943], [-0.096, 0.051, 9.977], [-2.039, 3.862, 11.208], [-6.022, 4.101, 11.227], [-5.957, 8.054, 11.392], [-1.991, 8.11, 11.426], [1.879, 8.049, 11.492], [-2.506, 5.916, 12.413], [-5.327, 6.01, 12.635], [-1.931, 10.24, 12.736], [2.244, 6.024, 12.886], [-2.321, 2.058, 12.928], [-3.8, 10.79, 13.88], [-4.194, 2.886, 14.139], [-1.346, 5.077, 14.189], [1.622, 4.858, 14.694], [-3.772, 5.355, 14.665], [-1.208, 1.61, 14.886], [-3.212, 7.652, 15.002], [-5.967, 5.731, 15.61], [0.111, 7.772, 15.66], [-4.428, 9.566, 15.937], [-2.26, 3.586, 15.933], [-7.762, 4.095, 16.109], [-1.72, 6.233, 16.253], [1.235, 6.003, 16.82], [-4.749, 3.918, 16.782], [-4.178, 6.626, 17.054], [1.869, 8.622, 17.023], [-2.517, 10.332, 17.245], [-0.521, 4.412, 17.363], [-5.261, 8.58, 18.053], [-3.17, 2.544, 17.967], [-0.105, 1.189, 18.21], [-2.247, 7.23, 18.393], [3.39, 6.872, 18.289], [-2.657, 4.863, 18.353], [1.024, 7.286, 18.865], [-5.052, 5.155, 18.795], [-3.802, 10.717, 20.616], [-1.8, 4.67, 20.653], [1.86, 7.035, 21.168], [-4.173, 4.978, 21.107], [1.367, 4.687, 21.178], [-4.676, 2.654, 21.222], [-1.596, 1.314, 21.558], [-3.587, 7.294, 21.441]]}}], "notes_on_the_results": {"notes": ["in 1 of its 2 cells the two crystals have mixed, so the interface isn't abrupt: the barrier there is that of the mixed layer found, and not of the contact's own crystal and face, and the interface energy includes the heat of that reaction, as far as this thin cell and short search let it go", "the search could add or remove atoms at the chemical potentials given, as if from a reservoir, and the interface energy includes what that gained; had the two crystals been their only source, with pure elements left over or the alloy's proportions shifted, the same cells would give 1.11 J/m², or less if those elements reacted in turn", "along (001) this ordered alloy is a stack of pure planes, and the search tried only three of each face's four endings, so which parent compound's layer meets the contact, and a surplus of up to a plane, may come from that limit or from only a slight preference"]}, "run_times": ["structure search with the learned potential PET-MAD, 2 runs (149 to 153 atoms): 656 to 798 s each on 16 vCPUs (AMD EPYC).", "r²SCAN relaxation in our DFT code, 2 runs (149 to 153 atoms): 294 to 304 s each on 16 vCPUs (AMD EPYC, Intel Xeon).", "r²SCAN single point in our DFT code (153 atoms): 951 s on 16 vCPUs (AMD EPYC).", "r²SCAN single point in our DFT code (149 atoms): 268 s on 16 vCPUs (Intel Xeon)."]}